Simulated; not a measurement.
{"formula": "Cr4GaAl", "space_group": "P4/mmm", "property": "magnetic moments under pressure", "method": {"name": "r²SCAN, from cells of slightly less and more volume with the shape and atoms relaxed, at 0 K", "program": "dft", "known_error": "In our tests of r²SCAN on three strongly magnetic metals, the net moment's fall with pressure was within 12% of the measured one in two of them, but three times too small in YFe₂, and in 29 crystals whose d ln m/d ln V was 1 or more, another meta-GGA found no magnetic order in half, and typically differed by a factor of two in the rest."}, "notes": ["r²SCAN can give V, Cr or Mn moments that are too large, or that the real metal lacks, and may then make it far too soft. In one test, on ten metals in which a third or more of the atoms were of those elements and had at least 1 μB, three bulk moduli were 24 to 43% below the measured ones, and the rest within 18%.", "The remaining notes are on the crystal's structure and ground state.", "r²SCAN puts the magnetic metals Cr, Fe and Co too low in energy beside many of their compounds, so one that has been made can seem unstable, most of all where that element is among its competing phases.", "r²SCAN can give a metal moments that are too large, or that the real one lacks, and can choose the wrong order."], "structure": {"cell": {"a": 3.02, "c": 8.821}, "sites": [["Cr", "2g", 0, 0, 0.3258], ["Cr", "2h", 0.5, 0.5, 0.1733], ["Ga", "1a", 0, 0, 0], ["Al", "1d", 0.5, 0.5, 0.5]], "relaxed_in": "r²SCAN", "starting_structure": "a calculated one from the Open Quantum Materials Database"}, "values": {"log_moment_slope_with_log_volume": 1.81, "hydrostatic_bulk_modulus_GPa": 104}, "ground_state": {"method": "r²SCAN", "program": "dft", "energy_above_hull_meV_per_atom": 17, "magnetic_order": "ferrimagnetic"}, "notes_on_the_results": {"notes": ["With 2% less and more volume (steps of 0.02 in ln V), and the shape and atoms relaxed, in the same magnetic order, the pressure changes by +2.19 and −1.96 GPa, which is a bulk modulus of 104 GPa. Each 1% of volume changes a by 0.29% and c by 0.42%.", "The integral of the spin density's size, which is 1.86 μB per atom, changes by −3.66% when squeezed and by +3.59% when stretched, so d ln m/d ln V is 1.81. The net moment changes by −0.008 and −0.001 μB per formula unit."]}, "run_times": {"this_property": ["r²SCAN relaxation in a fixed cell, 5 runs (6 atoms, 1,024 k-points, spin-polarised): from 8 s (2 steps) to 18 s (3 steps) on 16 vCPUs (AMD EPYC), summing to 62 s."]}}